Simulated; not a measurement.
{"step": "TaCp2* → Ta(cyclo[CCHCHCHCH])(Cp)* + H*", "abbreviations": {"Cp": "cyclopentadienyl, C5H5"}, "face": "ε-TaN(10-11)", "about": "Part of a network of reactions for the thermal atomic layer deposition of TaN on itself. The slab was cut from the crystal at rev-vdW-DF2's lattice (a = 5.210, c = 2.913 Å), and is 9.2 Å thick, with its lowest 58% of atoms held and N outermost. In rev-vdW-DF2 it had the lowest surface energy of 12 endings with the film's own formula, of 4 low-index faces that aren't polar, each in its smallest cell. In rev-vdW-DF2's tests of this slab with Cl, CO and an adatom, a finer k-mesh than the energies' moved an energy of adsorption by up to 0.02 eV (0.7%), a wider cell (where the site was the same) by 0.006 eV (0.3%), and more held layers by 0.03 eV (1.1%), where the percentages are of those energies' mean size. Vibrations are taken on a rigid slab, so by the reduced mass the stretch of a bond to one of its N, other than H's, can be a quarter or more too low. The film is taken to be this form of the crystal, though it may grow in another, or be amorphous.", "method": "Plane-wave PAW DFT in our DFT code. rev-vdW-DF2 made the structures and vibrations, from starts that learned potentials proposed, and r²SCAN+rVV10, optB88-vdW and RPBE are single points on those structures. optB88-vdW is close kin to rev-vdW-DF2, so their agreement shows little, and RPBE has no dispersion, so it binds large fragments too weakly. A star marks what is adsorbed. Each fragment is alone in its cell on a clean face, where a film that grows is crowded and rough. Energies are electronic, with no zero-point energy unless they say so. The slab is Ta84N84, with its lowest 98 atoms held, in a cell of 1.96 nm² by 27.5 Å, with a dipole correction. Its k-mesh is 2×2 shifted for structures and 2×2 shifted for energies, which are extrapolated from a Gaussian smearing of 0.2 eV. Each energy had a search for lower electronic states. rev-vdW-DF2's also tested for a magnet, and the other methods have spin only where it found one. Wavenumbers are with the slab held still, so by the reduced mass the stretch of a bond to one of its atoms is too low, by up to about half where that atom is much the lighter. Reactants and products are each at their lowest found, and apart, from runs that aren't among those timed here. Atoms count as bonded within 1.22 times the sum of their covalent radii plus 0.1 Å, and hollows of different stacking aren't told apart.", "search": "The learned potential PET-MAD began 18 scans and 40 guesses with the bonds half made, and refined the lowest, which it also tried at 24 other places. Another learned potential climbed from 32 copies of the lowest tops. A second search began from a low pose of TaCp2* that DFT had relaxed, and DFT also tried pulling that apart. DFT tried 2 of the lowest paths, and a lower one may exist. Moves between sites and conformers are taken to be faster than the step. One calculator jumped between all these structures, which is the likely cause of any warning on its trajectory's energy.", "known_errors": ["Against 15 barriers of small molecules on Ru, Rh, Ir and NiAl, derived from measurements (three are those of functionals that match molecular beams, one of them RPBE), the mean absolute error was 0.41 eV (46% of the mean size) in rev-vdW-DF2, 0.50 (55%) in r²SCAN+rVV10, 0.35 (39%) in optB88-vdW and 0.16 (18%) in RPBE. On average rev-vdW-DF2 put the 7 from the gas 0.56 eV (77%) too low, the 5 splittings on the surface 0.29 eV (31%) too low and the 3 recombinations 0.28 eV (22%) too high. In rev-vdW-DF2, 29 differences between them of over 0.2 eV (0.87 on average) were 58% off, and 86% had the right sign. So rev-vdW-DF2 missed our pass mark (0.2 eV and 25%, with differences under 50% off and 85% right in sign). RPBE met it. Trends between faces are barely tested. No measured case had a halogen, a precursor or a large ligand, or was on Mo or a silicide.", "In all 26 whole reactions that were checked against tabulated enthalpies (of metal halides, carbonyls and RuO₄), all four methods put the way from the gaseous precursor to the film too far uphill, by a mean 1.6 to 1.9 eV a molecule (47% to 57% of the mean size). Their spread doesn't show this error, and how it's shared among the steps is unknown.", "A random 162 steps were searched again on PET-MAD alone, about three times as hard and from another seed. In rev-vdW-DF2 its top was over 0.1 eV lower (about 14% of a typical barrier) in 24, and that much higher in 11. Only 10 of the lower ones were converged saddles that lead to the products, and those were at most 0.5 eV lower.", "As a test of the program alone, VASP made r²SCAN+rVV10 single points on the same structures for 1099 steps of smaller fragments without spin. Its barriers differed from our DFT code's by a mean 0.004 eV (0.6% of their mean size), and by at most 0.03."], "outcome": "The top is a saddle that was converged on DFT's forces, with a negative curvature along its mode. DFT relaxations from its two sides gave the structures before and after it. Those could stop at 0.05 eV/Å, so either may be a shelf and no true minimum.", "top_above_the_reactants_eV": {"rev-vdW-DF2": 0.57, "r²SCAN+rVV10": 0.53, "optB88-vdW": 0.55, "RPBE": 0.65, "range": "0.12 eV, 21% of their mean size (0.04 eV without RPBE)"}, "reaction_energy_eV": {"rev-vdW-DF2": -1.16, "r²SCAN+rVV10": -1.25, "optB88-vdW": -1.2, "RPBE": -1.03, "range": "0.22 eV, 19% of their mean size (0.09 eV without RPBE)", "signs": "agree"}, "rates": {"about": "By transition-state theory, at kT/h over the highest in free energy of the top and the two sides, with no tunnelling, diffusion or count of equivalent paths. Where two fragments meet, a constant is per site, and is to be multiplied by both coverages. The adsorbate's atoms vibrate harmonically on a rigid slab, with imaginary modes and those under 50 cm⁻¹ raised to that, which understates the entropy of what is loosely bound.", "°C": [200, 300, 400], "forward": {"rev-vdW-DF2_zero_point_change_to_the_top_eV": -0.21, "rev-vdW-DF2_prefactor_over_the_top_at_300_°C_per_s": "4.3e+13", "log10_rate_constant_per_s": {"rev-vdW-DF2": [9.7, 10.5, 11.1], "r²SCAN+rVV10": [10.1, 10.8, 11.3], "optB88-vdW": [9.9, 10.7, 11.2], "RPBE": [8.8, 9.7, 10.4], "range": [1.3, 1.1, 0.9], "range_without_RPBE": [0.4, 0.3, 0.2]}}, "backward": {"rev-vdW-DF2_zero_point_change_to_the_top_eV": -0.03, "rev-vdW-DF2_prefactor_over_the_top_at_300_°C_per_s": "8.5e+12", "log10_rate_constant_per_s": {"rev-vdW-DF2": [-5.2, -2.0, 0.3], "r²SCAN+rVV10": [-5.8, -2.5, -0.1], "optB88-vdW": [-5.3, -2.1, 0.2], "RPBE": [-4.7, -1.6, 0.6], "range": [1.1, 0.9, 0.7], "range_without_RPBE": [0.6, 0.5, 0.4]}}}, "in_rev-vdW-DF2": {"apart": {"TaCp2*": "Ta to 2 N and 4 Ta; C to 1 Ta (×2); C to 1 N and 2 Ta; C to 2 Ta (×2)", "Ta(cyclo[CCHCHCHCH])(Cp)*": "Ta to 2 N and 4 Ta; C to 1 Ta (×4); C to 2 Ta; C to 3 Ta; H to 1 Ta", "H*": "H to 2 Ta"}, "along_the_path": {"before": {"eV_against_the_top_on_the_structures_mesh": -0.2, "parting_C4–H5_Å": 1.14, "bonded": "Ta to 2 N and 4 Ta; C to 3 Ta; H to 1 Ta; C to 2 Ta; C to 1 Ta (×3)"}, "top": {"eV_against_the_top_on_the_structures_mesh": 0.0, "parting_C4–H5_Å": 1.3, "bonded": "Ta to 2 N and 4 Ta; C to 3 Ta; C to 2 Ta; C to 1 Ta (×3)"}, "after": {"eV_against_the_top_on_the_structures_mesh": -1.58, "parting_C4–H5_Å": 2.59, "bonded": "Ta to 2 N and 4 Ta; C to 3 Ta; H to 1 Ta (×2); C to 2 Ta; C to 1 Ta (×3)"}}, "at_the_top": {"bonds_to_the_slab_Å": {"Ta1–N(s)": [2.09, 2.16], "Ta1–Ta(s)": [2.8, 2.95, 3.08, 3.51], "C2–Ta(s)": [2.57, 2.59, 2.65], "C4–Ta(s)": [2.34, 2.46], "C6–Ta(s)": [2.28], "C10–Ta(s)": [2.32], "C12–Ta(s)": [2.79]}, "own_bonds_Å": {"Ta1–C4": 2.51, "C2–C4": 1.57, "Ta1–H5": 1.86, "C4–H5": 1.3, "C4–C6": 1.51, "C6–C8": 1.4, "C2–C10": 1.47, "C8–C10": 1.41, "Ta1–C12": 2.3, "Ta1–C14": 2.34, "C12–C14": 1.45, "Ta1–C16": 2.42, "C14–C16": 1.42, "Ta1–C18": 2.42, "C16–C18": 1.42, "Ta1–C20": 2.4, "C12–C20": 1.44, "C18–C20": 1.42}, "bader_charge_e": -0.51, "bader_charges_e": {"Ta1": 1.41, "C2": -0.35, "C4": -0.55, "C6": -0.25, "C8": -0.04, "C10": -0.24, "C12": -0.26, "C14": -0.17, "C16": -0.15, "C18": -0.14, "C20": -0.15}, "work_function_eV": {"clean": 4.27, "with_it": 3.78}, "d_band_centre_of_the_bonded_atoms_when_clean_eV": 0.9, "largest_move_of_a_slab_atom_Å": 0.17, "wavenumbers_cm-1": "517i 55 69 81 111 137 144 160 238 281 292 302 315 344 371 396 534 581 584 596 639 705 713 743 759 779 798 806 823 824 865 876 881 887 932 948 979 1024 1027 1037 1050 1053 1060 1086 1107 1217 1264 1298 1352 1361 1394 1398 1410 1735 2655 2982 3041 3091 3118 3127 3135 3146 3153", "structure_Å": "Ta1 0.00 0.00 1.07; C2 -2.30 -2.34 0.89; H3 -1.43 -2.82 1.42; C4 -2.39 -0.77 0.94; H5 -1.81 0.33 1.31; C6 -3.68 -0.50 1.67; H7 -3.88 0.42 2.22; C8 -4.37 -1.71 1.84; H9 -5.36 -1.80 2.29; C10 -3.60 -2.81 1.38; H11 -3.75 -3.82 1.78; C12 1.63 1.14 2.22; H13 2.39 1.86 1.87; C14 1.88 -0.27 2.43; H15 2.77 -0.81 2.11; C16 0.80 -0.80 3.20; H17 0.68 -1.84 3.51; C18 -0.10 0.26 3.47; H19 -1.05 0.17 4.01; C20 0.42 1.46 2.92; H21 -0.04 2.45 2.97; Ta(s) -1.55 -1.04 -1.23; Ta(s) 1.80 -1.52 -0.92; Ta(s) -1.94 2.20 -0.85; N(s) -0.48 0.79 -0.88; Ta(s) 1.48 1.81 -0.49; N(s) 0.06 -1.82 0.03; Ta(s) -4.00 -3.48 -0.80; Ta(s) -0.64 -3.70 -0.53; Ta(s) -4.26 -0.04 -0.49"}}, "notes": ["Whatever has over nine atoms other than H is in a wider cell than the rest. Each energy is taken against its own cell's clean slab."], "doubts": ["Some of these results are doubtful; see the notes after them."], "notes_on_the_results": {"doubts": ["Ta(cyclo[CCHCHCHCH])(Cp)* has a ring that lies on the slab, and holds its Ta by only one carbon, so it's well on the way to splitting."]}, "run_times": ["a search for a fragment's poses with the learned potential PET-MAD (189 atoms): 1,818 s on 16 vCPUs (Intel Xeon).", "a search for a step's saddles with the learned potential PET-MAD, 2 runs (189 atoms): 1,767 to 1,894 s each on 16 vCPUs (Intel Xeon).", "rev-vdW-DF2 search for a saddle and its ends in our DFT code, with the learned potential PET-MAD choosing the steps, 3 runs (189 atoms): 3,073 to 16,075 s each on 16 vCPUs (AMD EPYC, Intel Xeon).", "rev-vdW-DF2 relaxation of a slab in our DFT code (168 atoms): 202 s on 16 vCPUs (Intel Xeon).", "a run of our DFT code that needed more memory, 2 runs (168 to 189 atoms): 312 to 457 s each on 16 vCPUs (AMD EPYC, Intel Xeon).", "rev-vdW-DF2 single point on a slab in our DFT code, with a search for lower electronic states, 2 runs (168 to 189 atoms): 494 to 890 s each on 32 vCPUs (AMD EPYC).", "r²SCAN+rVV10 single point on a slab in our DFT code, with a search for lower electronic states, 2 runs (168 to 189 atoms): 938 to 1,000 s each on 16 vCPUs (Intel Xeon).", "optB88-vdW single point on a slab in our DFT code, with a search for lower electronic states, 2 runs (168 to 189 atoms): 248 to 496 s each on 16 vCPUs (AMD EPYC, Intel Xeon).", "RPBE single point on a slab in our DFT code, with a search for lower electronic states, 2 runs (168 to 189 atoms): 168 to 431 s each on 16 vCPUs (AMD EPYC, Intel Xeon).", "rev-vdW-DF2 single point on a slab in our DFT code, with a search for lower electronic states (168 atoms): 192 s on 16 vCPUs (AMD EPYC).", "searches for saddles and their ends with a learned potential, and not DFT (189 atoms): 44 s on one shared H100.", "rev-vdW-DF2 force constants of an adsorbate by finite differences in our DFT code, 4 runs (189 atoms): 3,519 to 10,639 s each on 16 vCPUs (Intel Xeon)."]}